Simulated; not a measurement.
{"formula": "Gd2V2O7", "space_group": "C2", "property": "orbital make-up of the electronic states", "method": {"name": "r²SCAN+U (U = 1 eV on V), with Löwdin's projections of the states", "program": "our DFT code", "known_error": "In our tests on eleven compounds of Cr to Ni, VASP's U, which acts on other orbitals than our DFT code's, gave the d states 1 to 9 points more of the valence edge, in one made the lowest empty state another band's, and moved the d states' centre up by up to 0.4 eV and the anion's p down by up to 0.6 in the five where those were compared, while another choice of orbitals often changes a share by 10 to 60% of itself."}, "notes": ["Our DFT code projects the states on free atoms' orbitals, made orthogonal by Löwdin's method, and our own script averages over energy, so counts and shares are approximate.", "A shell's centre is the mean energy of the middle 80% of its filled states, over all its element's atoms, and its marks are the means around their 10% and 90% points. Its count includes its share of the bonds, so a formally empty shell has one too.", "What a shell has below the lowest energy that is counted, as in the 2s bands of N, O and F, is left out, so its count can be short.", "r²SCAN puts Gd's filled 4f states about 3 eV too high, and its empty ones too low.", "Energies are from the valence-band top, and states are counted down to −12 eV. A shell may have gaps between its marks, so its centre is a mean and needn't be a level. Weight in a distant band can pull a mark far out, and the centre too.", "The U lowers the filled states of the shell that it acts on and raises the empty ones, so these figures depend on its size.", "The shares of the highest filled and the lowest empty state are means over any states that are degenerate with them. Those within 0.3 eV can differ, since a flatter band nearby can outweigh that state.", "The rest of the states lies in shells that aren't named, such as most elements' outer s, or in no orbital, as between the atoms. Most metals' empty p shells aren't projected on, so their neighbours' counts and shares take in part of that weight.", "The d shell of Gd is wide enough to take in part of the neighbours' states, so its weight in the filled states can be too high.", "These states are calculated without spin–orbit coupling, which would split Gd 4f.", "The remaining notes are on the crystal's structure and ground state.", "The crystal's structure is within 0.1 Å of space group C2/m.", "In our tests on oxides, the gap in r²SCAN with a U missed measured ones by 0.5 eV on average, and was about as often too wide as too narrow.", "r²SCAN+U can choose the wrong magnetic order, or give one to a crystal that really has none.", "With a U, an order of the d orbitals can distort a crystal far more than it really does."], "caution": "The crystal's structure or ground state is in some doubt; see the notes after the results.", "structure": {"cell": {"a": 6.91, "b": 9.417, "c": 5.131, "beta": 101.19}, "sites": [["Gd", "2a", 0, 0, 0], ["Gd", "2a", 0, 0.3843, 0], ["V", "4c", 0.236, 0.6909, 0.4077], ["O", "2b", 0, 0.6897, 0.5], ["O", "4c", 0.0931, 0.1941, 0.2782], ["O", "4c", 0.2339, 0.5359, 0.2084], ["O", "4c", 0.236, 0.8526, 0.2179]], "relaxed_in": "r²SCAN+U (U = 1 eV on V)", "starting_structure": "a calculated one from the Alexandria database"}, "values": {"filled_shells": {"Gd 5d": {"electrons_per_atom": 1.1, "centre_eV": -5.01, "lower_mark_eV": -5.9, "upper_mark_eV": -3.3}, "Gd 4f": {"electrons_per_atom": 7.1, "centre_eV": -4.42, "lower_mark_eV": -5.0, "upper_mark_eV": -3.7}, "V 3d": {"electrons_per_atom": 3.0, "centre_eV": -4.27, "lower_mark_eV": -6.1, "upper_mark_eV": -0.2}, "O 2p": {"electrons_per_atom": 4.9, "centre_eV": -4.52, "lower_mark_eV": -5.9, "upper_mark_eV": -3.0}}, "shares_within_0.3_eV_of_the_valence_band_top_percent": {"V 3d": 70, "O 2p": 24, "Gd 5d": 3, "Gd 4f": 1, "the rest": 2}, "shares_within_0.3_eV_of_the_conduction_band_bottom_percent": {"V 3d": 68, "O 2p": 23, "Gd 5d": 4, "Gd 4f": 1, "the rest": 3}, "shares_of_the_highest_filled_state_percent": {"V 3d": 64, "O 2p": 31, "Gd 4f": 2, "Gd 5d": 1, "the rest": 2}, "shares_of_the_lowest_empty_state_percent": {"V 3d": 68, "O 2p": 17, "Gd 5d": 10, "Gd 4f": 1, "the rest": 4}, "other_spins_edge_below_the_valence_band_top_eV": 2.59, "other_spins_edge_above_the_conduction_band_bottom_eV": 1.0, "top_and_bottom_have_opposite_spins": false}, "ground_state": {"method": "r²SCAN+U", "program": "our DFT code", "energy_above_hull_meV_per_atom": 114, "magnetic_order": "ferrimagnetic", "kind_of_order_is_decided_in_this_method": false}, "notes_on_the_results": {"notes": ["The remaining notes are on the crystal's structure and ground state.", "The crystal's relaxation began in space group C2/m with 11 atoms in the primitive cell, and didn't keep that symmetry.", "Another structure of this formula, one from the Materials Project in space group Fd-3m, lies 53 meV per atom below the crystal.", "The magnetic order is undecided, since the lowest states are too close to rank with confidence.", "The gap depends on the order: in r²SCAN+U and on the same k-points, another state, with opposed spins and no net moment, has a gap that is 0.16 eV wider.", "The electrons with a U may settle in several states, and this is the lowest that a search found in this cell."]}, "run_times": {"this_property": ["Our DFT code, r²SCAN+U single point with density of states (11 atoms, 6×6×6 k-mesh, 1,100-point k-mesh for the density of states, spin-polarised): 90 s on 16 vCPUs (AMD EPYC)."]}}